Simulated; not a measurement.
{"formula": "C8H16Cl2O2Pt", "space_group": "C2/c", "property": "band gap", "method": {"name": "HSE06, without phonons or spin–orbit coupling, but for the values that name the coupling", "program": "dft", "known_error": "In our tests on crystals of molecules or rare-gas atoms, HSE06's gap was 2 to 4.6 eV narrower than our G₀W₀'s and 3.8 narrower than one measured band gap, though 0.3 above one edge of absorption."}, "notes": ["If this gap lies between the filled and the empty d levels of Pt, excitations within that shell can absorb light far below it.", "The change that spin–orbit coupling makes to the gap is from HSE06 made self-consistent with it.", "Coordinates of k are in the reciprocal axes of the conventional cell."], "values": {"band_gap_eV": 4.34, "gap_type": "indirect, but nearly direct", "valence_top_at": "zone-boundary point k = (1, 0, 0)", "conduction_bottom_at": "Γ", "least_direct_gap_eV": 4.36, "least_direct_gap_at": "zone-boundary point k = (1, 0, 0)", "band_gap_with_spin_orbit_eV": 4.11, "gap_type_with_spin_orbit": "indirect", "least_direct_gap_with_spin_orbit_eV": 4.14}, "structure": {"cell": {"a": 15.798, "b": 7.107, "c": 10.458, "beta": 99.59}, "sites": [["Pt", "4e", 0, 0.0254, 0.25], ["H", "8f", 0.0297, 0.4384, 0.4062], ["H", "8f", 0.0287, 0.236, 0.5007], ["H", "8f", 0.1324, 0.4571, 0.6192], ["H", "8f", 0.1278, 0.1608, 0.1019], ["H", "8f", 0.1861, 0.4871, 0.4845], ["H", "8f", 0.1922, 0.2704, 0.5689], ["H", "8f", 0.1928, 0.0008, 0.2087], ["H", "8f", 0.2374, 0.22, 0.1659], ["C", "8f", 0.0696, 0.3184, 0.4469], ["C", "8f", 0.0828, 0.2079, 0.3313], ["C", "8f", 0.1502, 0.3881, 0.5344], ["C", "8f", 0.1798, 0.1478, 0.1838], ["O", "8f", 0.156, 0.2411, 0.2968], ["Cl", "8f", 0.0975, 0.2132, 0.8432]], "relaxed_in": "r²SCAN+rVV10", "starting_structure": "a measured one from the Crystallography Open Database"}, "ground_state": {"method": "r²SCAN+rVV10", "program": "dft", "energy_above_hull_meV_per_atom": 161, "band_gap_eV": 3.24, "band_gap_with_spin_orbit_eV": 3.02, "magnetic_order": "none"}, "notes_on_the_results": {"notes": ["The remaining notes are on the crystal's structure and ground state.", "Its volume ends 6% smaller than in the measured structure from which it began. The calculation leaves out thermal and zero-point expansion."]}, "run_times": {"this_property": ["HSE06 single point with band energies, 2 runs (58 atoms): 26 s (15 k-points, bands at 5 k-points) and 42 s (9 k-points, bands at 2 k-points) on 16 vCPUs.", "HSE06+SOC single point with band energies (58 atoms, 9 k-points, bands at 2 k-points): 2.2 min on 32 vCPUs (Intel Xeon).", "Together these used 90 vCPU-minutes."]}}